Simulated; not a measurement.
{"formula": "Na3LaSc2Se6", "space_group": "C2/m", "property": "orbital make-up of the electronic states", "method": {"name": "r²SCAN+rVV10, with Löwdin's projections of the states", "program": "our DFT code", "known_error": "In our tests on 61 crystals, our DFT code and VASP agreed within 0.05 eV on a centre and 1 point on a share nine times in ten, but another choice of orbitals often changes a share by 10 to 60% of itself, and typically moves a centre by 0.1 eV, or by 0.3 for an early metal's d and 0.7 for a metal's p."}, "notes": ["Our DFT code projects the states on free atoms' orbitals, made orthogonal by Löwdin's method, and our own script averages over energy, so counts and shares are approximate.", "A shell's centre is the mean energy of the middle 80% of its filled states, over all its element's atoms, and its marks are the means around their 10% and 90% points. Its count includes its share of the bonds, so a formally empty shell has one too.", "The shares of the highest filled and the lowest empty state are means over any states that are degenerate with them. Those within 0.3 eV can differ, since a flatter band nearby can outweigh that state.", "The rest of the states lies in shells that aren't named, such as most elements' outer s, or in no orbital, as between the atoms. Most metals' empty p shells aren't projected on, so their neighbours' counts and shares take in part of that weight.", "The d shells of La and Sc are wide enough to take in part of the neighbours' states, so their weight in the filled states can be too high.", "The f shell of La is empty in the free atom, so its count is mixed in from other states, and its weight in the filled states depends much on the projection.", "These states are calculated without spin–orbit coupling, which would split Se 4p.", "The remaining notes are on the crystal's structure and ground state.", "The gap in r²SCAN+rVV10 is typically 20 to 30% too narrow, by our tests."], "values": {"filled_shells": {"La 5d": {"electrons_per_atom": 1.8, "centre_eV": null, "lower_mark_eV": null, "upper_mark_eV": -1.1}, "La 4f": {"electrons_per_atom": 0.2, "centre_eV": -1.07, "lower_mark_eV": -4.0, "upper_mark_eV": -0.3}, "Sc 3d": {"electrons_per_atom": 1.6, "centre_eV": null, "lower_mark_eV": null, "upper_mark_eV": -1.0}, "Se 4p": {"electrons_per_atom": 4.9, "centre_eV": -1.72, "lower_mark_eV": -3.0, "upper_mark_eV": -0.6}}, "shares_within_0.3_eV_of_the_valence_band_top_percent": {"Se 4p": 93, "La 4f": 3, "Sc 3d": 2, "La 5d": 1, "the rest": 2}, "shares_within_0.3_eV_of_the_conduction_band_bottom_percent": {"Sc 3d": 64, "La 5d": 20, "Se 4p": 7, "La 4f": 1, "the rest": 9}, "shares_of_the_highest_filled_state_percent": {"Se 4p": 95, "La 4f": 4, "Sc 3d": 1, "the rest": 1}, "shares_of_the_lowest_empty_state_percent": {"Sc 3d": 62, "La 5d": 22, "Se 4p": 6, "the rest": 10}}, "structure": {"cell": {"a": 7.034, "b": 12.199, "c": 7.246, "beta": 109.11}, "sites": [["Na", "2a", 0, 0, 0], ["Na", "4g", 0, 0.3382, 0], ["La", "2d", 0, 0.5, 0.5], ["Sc", "4h", 0, 0.1677, 0.5], ["Se", "4i", 0.2188, 0, 0.7277], ["Se", "8j", 0.2448, 0.1788, 0.2729]], "relaxed_in": "r²SCAN+rVV10", "starting_structure": "a calculated one from the Alexandria database"}, "ground_state": {"method": "r²SCAN+rVV10", "program": "our DFT code", "energy_above_hull_meV_per_atom": 24, "magnetic_order": "none"}, "notes_on_the_results": {"notes": ["Part of La 5d lies far down, among the s bands, which pull its lower mark down to −11.3 eV, and can pull its centre too, which comes out at −2.99 eV, so neither is given as a value.", "Part of Sc 3d lies far down, among the s bands, which pull its lower mark down to −7.5 eV, and can pull its centre too, which comes out at −1.96 eV, so neither is given as a value.", "Energies are from the valence-band top, and states are counted down to −12 eV, or −17 for La 5d, Sc 3d and Se 4p. A shell may have gaps between its marks, so its centre is a mean and needn't be a level. Weight in a distant band can pull a mark far out, and the centre too."]}, "run_times": {"this_property": ["Our DFT code, r²SCAN+rVV10 single point with density of states (12 atoms, 100 k-points, 800-point k-mesh for the density of states): 55 s on 16 vCPUs (Intel Xeon)."]}}